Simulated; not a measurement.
{"formula": "ScHTe", "space_group": "P-6m2", "property": "effective masses", "method": {"name": "r²SCAN without spin–orbit coupling or phonons, as the bare bands' conductivity masses, averaged over each edge's carriers at 300 K", "program": "The DFT code and BoltzTraP2 26.3.1", "known_error": "In our tests against HSE06 with spin–orbit coupling, r²SCAN's mean masses were 8% off for the electrons of 12 semiconductors and 13% off for the holes of nine, which were mostly too light."}, "notes": ["A carrier's mass is the harmonic mean over directions.", "The distance to the next band is the least at one k-point, among the states within 0.1 eV of the edge.", "Spin–orbit coupling on its heavy atoms can change the masses markedly."], "caution": "The crystal's structure or ground state is in some doubt; see the notes after the results.", "structure": {"cell": {"a": 3.795, "c": 4.017}, "sites": [["Sc", "1a", 0, 0, 0], ["H", "1c", "1/3", "2/3", 0], ["Te", "1f", "2/3", "1/3", 0.5]], "relaxed_in": "r²SCAN", "starting_structure": "a calculated one, made by putting other elements into a structure from the Materials Project or the Crystallography Open Database and relaxing it with the learned potential PET-OMat"}, "values": {"electron_mass_mₑ": 0.59, "electron_masses_by_direction_mₑ": {"in the ab plane": 0.84, "along c": 0.38}, "electron_density_of_states_mass_mₑ": 1.5, "effective_density_of_conduction_states_at_300_K_per_cm3": 4.5e+19, "conduction_bottom_at": "K", "distance_to_the_next_conduction_band_eV": 0.0, "hole_mass_mₑ": 0.15, "hole_masses_by_direction_mₑ": {"in the ab plane": 0.11, "along c": 0.8}, "hole_density_of_states_mass_mₑ": 0.2, "effective_density_of_valence_states_at_300_K_per_cm3": 2.3e+18, "valence_top_at": "A", "distance_to_the_next_valence_band_eV": 0.63}, "ground_state": {"method": "r²SCAN", "program": "dft", "energy_above_hull_meV_per_atom": 14, "magnetic_order": "none"}, "notes_on_the_results": {"notes": ["The remaining notes are on the crystal's structure and ground state.", "Without spin–orbit coupling, a narrow gap in r²SCAN of a compound of Sb, Te, Hg or Tl can be too wide as well as too narrow."]}, "run_times": {"this_property": ["r²SCAN single point with band energies, 6 runs (3 atoms, 8×8×8 k-mesh): from 7 s (bands at 96 k-points) to 10 s (bands at 206 k-points) on 4 vCPUs (Intel Xeon), summing to 50 s.", "BoltzTraP2, band interpolation and Boltzmann transport (3 atoms, 3 bands, 529 irreducible k-points): 69 s on 4 vCPUs (AMD EPYC).", "Together these used 7.9 vCPU-minutes."]}}